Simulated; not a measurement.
{"formula": "Na2AgPdO4", "space_group": "P2/m", "property": "magnetic ground state among collinear orders", "method": {"name": "r²SCAN", "program": "dft", "known_error": "On insulators without a U in our tests, it told rightly whether a magnet has a net moment or is an antiferromagnet in 124 of 135, missed measured ordered moments by 0.4 μB on average, and gave an order to 9 of 22 that really have none. Its competing phases and elements may have used any of our builds. Put on one zero, their energies agreed within 0.13 meV per atom in nine of ten, but about one magnetic run in fifty ended in another state."}, "notes": ["The moments are spins alone, and a site's is that within a sphere whose radius is about 0.4 of its atom's shortest bond.", "A label such as O2 counts that element's sites, in the structure's order."], "caution": "Some of these results are doubtful; see the notes after them.", "structure": {"cell": {"a": 5.746, "b": 3.079, "c": 6.139, "beta": 117.75}, "sites": [["Na", "1a", 0, 0, 0], ["Na", "1h", 0.5, 0.5, 0.5], ["Ag", "1c", 0, 0, 0.5], ["Pd", "1e", 0.5, 0.5, 0], ["O", "2m", 0.4573, 0, 0.1958], ["O", "2n", 0.1083, 0.5, 0.7732]], "relaxed_in": "r²SCAN", "starting_structure": "a calculated one from the Alexandria database"}, "values": {"magnetic_order": "antiferromagnetic", "kind_of_order_is_decided_in_this_method": true, "net_moment_μB_per_formula_unit": 0.0, "site_moments_μB": {"Ag": [0.38, -0.38], "O2": [0.25, -0.25, 0.0]}, "list_of_orders": [{"order": "spins opposed in none of the Ag–Ag pairs at 3.07 Å, all at 5.75 Å, none at 6.12 Å and all at 6.16 Å", "energy_meV_per_magnetic_atom": -2.1}, {"order": "the ground state's order (spins opposed in half of the Ag–Ag pairs at 3.07 Å, all at 5.75 Å, all at 6.12 Å and none at 6.16 Å)", "energy_meV_per_magnetic_atom": -1.7}, {"order": "spins opposed in none of the Ag–Ag pairs at 3.07 Å, none at 5.75 Å, all at 6.12 Å and all at 6.16 Å", "energy_meV_per_magnetic_atom": -1.3}, {"order": "parallel spins", "energy_meV_per_magnetic_atom": 0}, {"order": "spins opposed in all of the Ag–Ag pairs at 3.07 Å, none at 5.75 Å, all at 6.12 Å and all at 6.16 Å", "energy_meV_per_magnetic_atom": 24}]}, "ground_state": {"method": "r²SCAN", "program": "dft", "energy_above_hull_meV_per_atom": 40}, "notes_on_the_results": {"notes": ["By their coarse meshes of k-points, the list's energies can be several meV off.", "Spins are opposed in half of the Ag–Ag pairs at 3.08 Å. The spins form (210) layers 2.0 Å apart, two up and two down.", "This is the lowest state found from 12 collinear starts. The list's distances and energies, per Ag, are from rougher runs with fewer k-points, on the structure relaxed from parallel spins. With the two compared states relaxed and with the full k-points, this state lies 6.9 meV per Ag below parallel spins. The order that is lowest in the list ends 4.9 meV per Ag above this one. The list leaves out further states, from +0.4 up. In the list, the state at 0 is a metal.", "By our own fit to the orders' energies, the couplings compete. So a non-collinear order, which this search leaves out, may be lower on the undistorted crystal, although this order's distortion can make up for that.", "In its magnetic order, a distortion shifts atoms by up to 0.03 Å, which is averaged out in the structure that is given.", "Without a U, the gap in r²SCAN of a compound with moments on an open d shell can be several times too narrow."]}}